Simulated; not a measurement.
{"formula": "RbCaCuH4", "space_group": "P2_1/m", "property": "spin–orbit splittings at the band edges", "method": {"name": "r²SCAN with spin–orbit coupling", "program": "dft", "known_error": "In our tests on 11 semiconductors with no atom heavier than tellurium, r²SCAN's split-off energies were typically 5% under the measured ones (in Carrier and Wei, arXiv:cond-mat/0403409), while its gaps are usually too narrow, and its spin splittings have had only one test against measurement (Sakano et al., arXiv:1205.3005)."}, "notes": ["The bands, and so the gap, were made self-consistent with spin–orbit coupling, with no atom moved.", "The crystal has an inversion, which with time reversal keeps every level twofold, so no band's spins are split.", "Coordinates of k are in the reciprocal axes of the conventional cell.", "The remaining notes are on the crystal's structure and ground state.", "The gap in r²SCAN is typically 20 to 30% too narrow, by our tests."], "values": {"r²SCAN_gap_without_the_coupling_eV": 2.87, "r²SCAN_gap_with_the_coupling_eV": 2.86, "valence_top_at": "near k = (0.5, 0.12, 0)", "conduction_bottom_at": "near k = (0.33, 0.33, −0.04)", "valence_spin_splitting_meV": 0, "valence_spin_splitting_coefficient_α_eV_Å": 0, "conduction_spin_splitting_meV": 0, "conduction_spin_splitting_coefficient_α_eV_Å": 0}, "structure": {"cell": {"a": 5.227, "b": 5.381, "c": 7.696, "beta": 99.03}, "sites": [["Rb", "2e", 0.245, 0.25, 0.4032], ["Ca", "2e", 0.7172, 0.25, 0.9807], ["Cu", "2e", 0.1906, 0.25, 0.8222], ["H", "2e", 0.1881, 0.25, 0.0323], ["H", "2e", 0.9008, 0.25, 0.7156], ["H", "4f", 0.3681, 0.0136, 0.7874]], "relaxed_in": "r²SCAN", "starting_structure": "a guess, made by putting other elements into another crystal's structure, and relaxing or resizing it with learned potentials"}, "ground_state": {"method": "r²SCAN", "program": "dft", "energy_above_hull_meV_per_atom": 0, "magnetic_order": "none"}, "notes_on_the_results": {"notes": ["Without the coupling, neither edge is a threefold level that lies clear of the other bands, so no split-off energy is given."]}, "run_times": {"this_property": ["r²SCAN+SOC single point with band energies (14 atoms, 48 k-points, with a search for the band edges over many further k-points): 11 s on 16 vCPUs (AMD EPYC)."]}}